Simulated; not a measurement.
{"formula": "NbW2", "space_group": "P-3m1", "property": "plasma frequency and Fermi velocity", "method": {"name": "r²SCAN", "program": "The DFT code and BoltzTraP2 26.3.1", "known_error": "In our tests on 28 metals, its plasma frequencies missed the measured ones by 13% in the median and were mostly too high, most of all in the magnets Fe and FeSn, at 1.7 and 2.6 times the measured."}, "notes": ["BoltzTraP2 interpolated the bands from 449 irreducible k-points. The sums over the Fermi surface are at 300 K, without spin–orbit coupling. The plasma frequency is Drude's, unscreened. All electrons are taken to have one mean free path λ, which isn't calculated. Correlations that make electrons heavier are left out."], "values": {"plasma_frequency_eV": 7.51, "rms_fermi_velocity_1e5_m_per_s": 9.43, "resistivity_times_mean_free_path_1e-16_ohm_m2": 8.56, "lowest_plasma_frequency_eV": 7.48, "highest_plasma_frequency_eV": 7.58, "resistivity_times_mean_free_path_along_best_axis_1e-16_ohm_m2": 8.53, "resistivity_times_mean_free_path_along_worst_axis_1e-16_ohm_m2": 8.57}, "structure": {"cell": {"a": 4.533, "c": 2.774}, "sites": [["Nb", "1a", 0, 0, 0], ["W", "2d", "1/3", "2/3", 0.3366]], "relaxed_in": "r²SCAN", "starting_structure": "a calculated one from the Alexandria database"}, "ground_state": {"method": "r²SCAN", "program": "dft", "energy_above_hull_meV_per_atom": 4, "magnetic_order": "none"}, "notes_on_the_results": {"notes": ["The plasma frequency is 7.48 eV in the ab plane and 7.58 along c, with a root mean square of 7.51. On their own k-mesh, these sums have 0.40 states per eV and atom at the Fermi level.", "The resistivity times λ is 8.57 × 10⁻¹⁶ Ω m² in the ab plane and 8.53 along c, with a harmonic mean of 8.56."]}, "run_times": {"this_property": ["r²SCAN single point with band energies, 3 runs (3 atoms, 1,050 k-points): from 8 s (bands at 190 k-points) to 11 s (bands at 320 k-points) on 4 vCPUs (AMD EPYC), summing to 27 s.", "BoltzTraP2, band interpolation and Boltzmann transport, 2 runs (3 atoms, 3 bands): 10 s (190 irreducible k-points) and 10 s (449 irreducible k-points) on 4 vCPUs (AMD EPYC).", "Together these used 3.1 vCPU-minutes."]}}